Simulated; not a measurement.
{"formula": "Al2Mo3O12", "space_group": "P2_1/c", "property": "the electronic and static permittivities, Born charges and optical vibrations at Γ", "method": {"name": "the dielectric response, starting from the crystal as relaxed in HSEsol", "program": "our DFT code", "in_general": "Perturbation theory gives the electronic permittivity and, except in most magnets, the Born charges. Where it can't take the ground state's functional, another stands in. Harmonic vibrations give the ions' part. Against measurements, r²SCAN's electronic permittivity was typically 5% off (HSE06's 2%), at worst 31% high or 66% low, and the top frequency 3%. Across 120 crystals, r²SCAN's static permittivity was typically 4% off below 20, and 21% above. Our DFT code gives the electrons' response and force constants. A repeat uses VASP. Our own scripts take slopes where runs give only forces or Berry phases, impose symmetry and sum rules, find the modes, and apply Gonze and Lee's formulas."}, "values": {"electronic_permittivity": null, "static_permittivity": null, "refractive_index": null, "birefringence": null, "lowest_optical_vibration_at_Γ_in_cm⁻¹": null, "highest_vibration_at_Γ_without_the_longitudinal_shift_in_cm⁻¹": null, "highest_vibration_at_Γ_with_the_longitudinal_shift_in_cm⁻¹": null}, "structure": {"cell": {"a": 15.417, "b": 9.082, "c": 15.417, "beta": 108.63}, "sites": [["Al", "4e", 0.0652, 0.0349, 0.1841], ["Al", "4e", 0.1843, 0.0346, 0.5655], ["Al", "4e", 0.3158, 0.5347, 0.4346], ["Al", "4e", 0.4342, 0.5343, 0.8157], ["Mo", "4e", 0.0129, 0.75, 0.0127], ["Mo", "4e", 0.1256, 0.1179, 0.7704], ["Mo", "4e", 0.2295, 0.618, 0.8744], ["Mo", "4e", 0.2699, 0.1177, 0.1251], ["Mo", "4e", 0.3749, 0.6178, 0.2299], ["Mo", "4e", 0.4873, 0.2499, 0.4874], ["O", "4e", 0.0348, 0.6208, 0.6003], ["O", "4e", 0.0035, 0.6635, 0.4091], ["O", "4e", 0.0368, 0.492, 0.2808], ["O", "4e", 0.0903, 0.1617, 0.4971], ["O", "4e", 0.0962, 0.1959, 0.2648], ["O", "4e", 0.1013, 0.6222, 0.0365], ["O", "4e", 0.1366, 0.5899, 0.7758], ["O", "4e", 0.1694, 0.0721, 0.1471], ["O", "4e", 0.1484, 0.0721, 0.6703], ["O", "4e", 0.2185, 0.5085, 0.9631], ["O", "4e", 0.2239, 0.0902, 0.8636], ["O", "4e", 0.235, 0.6958, 0.4035], ["O", "4e", 0.2646, 0.1963, 0.5955], ["O", "4e", 0.2811, 0.4925, 0.5368], ["O", "4e", 0.2768, 0.5893, 0.1366], ["O", "4e", 0.3299, 0.5719, 0.8524], ["O", "4e", 0.3627, 0.0901, 0.2238], ["O", "4e", 0.3523, 0.5716, 0.33], ["O", "4e", 0.4036, 0.6958, 0.7353], ["O", "4e", 0.3996, 0.121, 0.9649], ["O", "4e", 0.4091, 0.6632, 0.5029], ["O", "4e", 0.464, 0.1218, 0.3992], ["O", "4e", 0.4639, 0.5087, 0.2194], ["O", "4e", 0.5031, 0.6622, 0.9093]], "relaxed_in": "HSEsol", "starting_structure": "a measured one from the Crystallography Open Database"}, "notes_on_the_results": {"notes": ["Permittivity: no result. This cell's response would need more memory than we allow."]}, "run_times": {"this_calculation": ["Our DFT code, HSEsol DFPT Γ-point phonons with their ground state, out of memory (136 atoms, 2 k-points): 28 min on 32 vCPUs (AMD EPYC)."]}}